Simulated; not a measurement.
{"formula": "SrMgZn2F8", "space_group": "Cmmm", "property": "orbital make-up of the electronic states", "method": {"name": "r²SCAN, with Löwdin's projections of the states", "program": "our DFT code", "known_error": "In our tests on 61 crystals, our DFT code and VASP agreed within 0.05 eV on a centre and 1 point on a share nine times in ten, but another choice of orbitals often changes a share by 10 to 60% of itself, and typically moves a centre by 0.1 eV, or by 0.3 for an early metal's d and 0.7 for a metal's p."}, "notes": ["Our DFT code projects the states on free atoms' orbitals, made orthogonal by Löwdin's method, and our own script averages over energy, so counts and shares are approximate.", "A shell's centre is the mean energy of the middle 80% of its filled states, over all its element's atoms, and its marks are the means around their 10% and 90% points. Its count includes its share of the bonds, so a formally empty shell has one too.", "What a shell has below the lowest energy that is counted, as in the 2s bands of N, O and F, is left out, so its count can be short.", "In our tests against measurement (in arXiv:1505.05245 and arXiv:2007.11150), r²SCAN put the d states of Zn and Cd 1.6 to 3.2 eV too high.", "Energies are from the valence-band top, and states are counted down to −12 eV, or −17 for Zn 3d. A shell may have gaps between its marks, so its centre is a mean and needn't be a level. Weight in a distant band can pull a mark far out, and the centre too.", "The shares of the highest filled and the lowest empty state are means over any states that are degenerate with them. Those within 0.3 eV can differ, since a flatter band nearby can outweigh that state.", "The empty d shell of Sr is projected on for the shares, and not for the counts.", "The d shell of Sr is wide enough to take in part of the neighbours' states, so its weight in the filled states can be too high.", "The remaining notes are on the crystal's structure and ground state.", "The gap of a halide in r²SCAN is typically 25 to 35% too narrow, by our tests."], "caution": "Some of these results are doubtful; see the notes after them.", "structure": {"cell": {"a": 6.693, "b": 7.032, "c": 6.646}, "sites": [["Sr", "2a", 0, 0, 0], ["Mg", "2d", 0, 0, 0.5], ["Zn", "4l", 0, 0.5, 0.2671], ["F", "4i", 0, 0.3315, 0], ["F", "4j", 0, 0.2967, 0.5], ["F", "8o", 0.2068, 0, 0.2885]], "relaxed_in": "r²SCAN", "starting_structure": "a calculated one from the Alexandria database"}, "values": {"filled_shells": {"Zn 3d": {"electrons_per_atom": 10.0, "centre_eV": -2.64, "lower_mark_eV": -3.9, "upper_mark_eV": -0.5}, "F 2p": {"electrons_per_atom": 5.8, "centre_eV": -2.03, "lower_mark_eV": -3.9, "upper_mark_eV": -0.5}}, "shares_within_0.3_eV_of_the_valence_band_top_percent": {"F 2p": 63, "Zn 3d": 35, "the rest": 1}, "shares_within_0.3_eV_of_the_conduction_band_bottom_percent": {"F 2p": 5, "the rest": 95}, "shares_of_the_highest_filled_state_percent": {"F 2p": 60, "Zn 3d": 38, "Sr 4d": 1, "the rest": 1}, "shares_of_the_lowest_empty_state_percent": {"F 2p": 3, "the rest": 97}}, "ground_state": {"method": "r²SCAN", "program": "our DFT code", "energy_above_hull_meV_per_atom": 78, "magnetic_order": "none"}, "notes_on_the_results": {"notes": ["The rest of the states lies in shells that aren't named, such as most elements' outer s, or in no orbital, as between the atoms. At the conduction-band bottom it is so large that the named shells are a poor description. Most metals' empty p shells aren't projected on, so their neighbours' counts and shares take in part of that weight."]}, "run_times": {"this_property": ["Our DFT code, r²SCAN single point with density of states, 2 runs (12 atoms, 100 k-points, 1,296-point k-mesh for the density of states): 12 to 13 s each on 16 vCPUs (AMD EPYC).", "Of these, the runs added for the analysis of the shells (methods run: r²SCAN) used 3.5 vCPU-minutes.", "Of these, the runs added for the analysis of the band edges (methods run: r²SCAN) used 3.2 vCPU-minutes.", "A calculation may also rest on runs that weren't added for it."]}}